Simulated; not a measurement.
{"formula": "C8H10BrN3O2", "space_group": "Cc", "property": "effective masses", "method": {"name": "r²SCAN+rVV10 without spin–orbit coupling or phonons, as the bare bands' conductivity masses, averaged over each edge's carriers at 300 K", "program": "The DFT code and BoltzTraP2 26.3.1"}, "notes": ["A carrier's mass is the harmonic mean over directions.", "The distance to the next band is the least at one k-point, among the states within 0.1 eV of the edge.", "A density-of-states mass gives the effective density of states at 300 K, and can lie under the conductivity mass where a band isn't parabolic.", "Values are capped at 50 mₑ. A heavier mass is only rough, and the interpolation's noise can make it far too light.", "Coordinates of k are in the reciprocal axes of the conventional cell.", "The remaining notes are on the crystal's structure and ground state.", "In a crystal of molecules, the gap in r²SCAN+rVV10 was typically 35 to 45% narrower than by G₀W₀ in our tests."], "values": {"electron_mass_mₑ": 3.8, "electron_masses_by_direction_mₑ": {"at 2° from a": 1.4, "at 2° from the normal to the ab plane": 17, "along b": 25}, "electron_density_of_states_mass_mₑ": 5.7, "effective_density_of_conduction_states_at_300_K_per_cm3": 3.4e+20, "conduction_bottom_at": "near k = (0.5, 0, −0.33)", "distance_to_the_next_conduction_band_eV": 0.0, "hole_mass_mₑ": 7.9, "hole_masses_by_direction_mₑ": {"at 19° from the normal to the ab plane": 4.0, "at 19° from a": 8.1, "along b": "over 50"}, "hole_density_of_states_mass_mₑ": 5.6, "effective_density_of_valence_states_at_300_K_per_cm3": 3.3e+20, "valence_top_at": "zone-boundary point k = (0.5, 0.5, 0)", "distance_to_the_next_valence_band_eV": 0.0}, "structure": {"cell": {"a": 5.008, "b": 28.739, "c": 6.796, "beta": 110.17}, "sites": [["C", "4a", 0, 0.0145, 0], ["C", "4a", 0.0194, 0.1913, 0.9955], ["C", "4a", 0.1848, 0.1726, 0.8871], ["C", "4a", 0.2417, 0.1255, 0.9016], ["C", "4a", 0.2404, 0.05, 0.0601], ["C", "4a", 0.4114, 0.3382, 0.612], ["C", "4a", 0.4473, 0.2579, 0.4902], ["C", "4a", 0.4807, 0.3847, 0.626], ["H", "4a", 0.109, 0.3065, 0.9818], ["H", "4a", 0.2659, 0.1937, 0.7878], ["H", "4a", 0.3037, 0.0375, 0.5864], ["H", "4a", 0.2812, 0.325, 0.6974], ["H", "4a", 0.3384, 0.2607, 0.9778], ["H", "4a", 0.3696, 0.1093, 0.8203], ["H", "4a", 0.3622, 0.0469, 0.228], ["H", "4a", 0.3875, 0.0429, 0.9775], ["H", "4a", 0.4127, 0.4087, 0.7213], ["H", "4a", 0.449, 0.4445, 0.021], ["O", "4a", 0.2164, 0.2458, 0.5021], ["O", "4a", 0.2476, 0.4746, 0.4296], ["N", "4a", 0.0936, 0.0294, 0.5351], ["N", "4a", 0.144, 0.2716, 0.9751], ["N", "4a", 0.1446, 0.0981, 0.0224], ["Br", "4a", 0.1025, 0.3878, 0.0173]], "relaxed_in": "r²SCAN+rVV10", "starting_structure": "a measured one from the Crystallography Open Database"}, "ground_state": {"method": "r²SCAN+rVV10", "program": "dft", "energy_above_hull_meV_per_atom": 182, "magnetic_order": "none"}, "notes_on_the_results": {"notes": ["Holes, whose edge lies at the zone-boundary point k = (0.5, 0.5, 0): 4.01 mₑ at 19° from the normal to the ab plane, 8.05 at 19° from a and 210 along b, with a harmonic mean of 7.93. Their density-of-states mass, with all bands and valleys, is 5.57 mₑ. At the edge's own wavevector, the next band lies 0.08 eV lower. Among the states within 0.1 eV of the edge, that vertical distance falls to zero."], "on_the_method": {"known_error": "We have no test on crystals of molecules or on bands as narrow as its electrons' and holes', whose masses depend strongly on the functional, and whose real carriers often hop as small polarons."}}, "run_times": {"this_property": ["r²SCAN+rVV10 single point with band energies, 6 runs (48 atoms, 30 k-points): from 14 s (bands at 47 k-points) to 99 s (bands at 320 k-points) on 16 vCPUs, summing to 4.4 min.", "BoltzTraP2, band interpolation and Boltzmann transport (48 atoms, 8 bands, 345 irreducible k-points): 5 s on 4 vCPUs (Intel Xeon).", "Together these used 70 vCPU-minutes."]}}